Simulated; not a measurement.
{"material": "amorphous Ge₁₁Te₇₁Se₁₈", "family": "infrared chalcogenide glasses", "design": {"base": "Te", "second": "Se", "second_percent": 18, "third": "Ge", "third_percent": 11, "fourth": null, "fourth_percent": 0}, "nominal_atomic_percent": {"Ge": 11.0, "Se": 18.0, "Te": 71.0}, "method": "A learned potential (a NEP) cooled 6 melts of about 100 atoms (starting temperature 1200 K) at 0.7 K/ps, under 0.3 GPa, and another, PET-MAD, annealed them. r²SCAN+rVV10 then relaxed each glass's atoms and volume at 0 K. The melts were cooled under a load, which was chosen to bring six trial glasses near their measured densities. So fast a quench leaves more disorder than a real glass has, and the composition may really crystallise or unmix. VASP then calculated the cells in r²SCAN+rVV10 at one k-point, without spin. A cell counts as relaxed if no force is over 0.15 eV/Å. A learned potential proposes how the ions follow a strain or a field, and directions in which it slides are pinned. That can leave one cell's modulus a fifth too high. The moduli are Voigt's averages, an upper bound. Neighbours are counted within 0.4 Å of the sum of their covalent radii but not across four-membered rings, and their means are over the atoms. The mean bond length averages each kind of bond's median. The formation energy is from the elements' crystals and molecules, whose runs had their own cutoff and k-meshes, with no correction. The electrons' responses are plain r²SCAN's. The spectrum is of independent electrons on a finer mesh, with the empty bands raised by HSE06's shift. Tauc's line is fitted where α is 100,000 to 400,000 per cm. The index is at 1550 nm, from that spectrum alone. The index leaves out the defects' absorption, below the Tauc gap or under 0.25 eV in r²SCAN. A nearly gapless cell's index can be a fifth from the others'.", "check_against_measurements": {"summary": "Against measurements on chalcogenide films and glasses, this method's mean error, and its root-mean-square error in a change, were: density 3% low and 4% (32 cases, and 1 with no value); Young's modulus 14% low and 20% (32 cases); index 7% high and 11% (18 cases); dielectric constant κ 4% high and 24% (8 cases, and 2 with no value); Tauc gap 22% low and 29% (27 cases). Over amorphous materials of all sorts, they were 1% high and 2% for 50 bond lengths, and 1% high and 13% for 53 coordination numbers. Between like materials the Tauc gap did no better than predicting no change. There were too few cases to judge dielectric constant κ. No formation energy or thermal conductivity was compared.", "properties": {"density": {"bar": "met", "least_change_taken_as_resolved": "10%"}, "Young's modulus": {"bar": "missed, with an error in a change of 20%, against a bar of 13% and 44% for predicting no change", "least_change_taken_as_resolved": "22%"}, "refractive index": {"bar": "missed, with an error in a change of 11%, against a bar of 3.5% and 22% for predicting no change", "least_change_taken_as_resolved": "13%"}, "mean bond length": {"bar": "missed, with an error in a change of 2.7% among films, against a bar of 2% and 22% for predicting no change", "least_change_taken_as_resolved": "4%"}, "mean coordination number": {"bar": "missed, with an error in a change of 13% (15% among films), against a bar of 10% and 69% for predicting no change", "least_change_taken_as_resolved": "17%"}}, "failed": {"Tauc gap, between like materials": "an error in a change of 29%, against a bar of 9% and 24% for predicting no change"}}, "remarks": ["Tauc's line is fitted to the cells' mean r²SCAN spectrum of independent electrons, raised by that much, where α is 100,000 to 400,000 cm⁻¹."], "density_g_per_cm3": {"mean": 5.352, "standard_error": 0.017, "cells": 6}, "youngs_modulus_gpa": {"mean": 19.2, "standard_error": 0.601, "cells": 6}, "refractive_index": {"mean": 4.293, "standard_error": 0.037, "cells": 4}, "tauc_gap_ev": {"mean": 0.688, "standard_error": 0.047, "cells": 4}, "mean_coordination": {"mean": 2.34, "standard_error": 0.021, "cells": 6}, "mean_bond_length_angstrom": {"mean": 2.681, "standard_error": 0.007, "cells": 6}, "formation_energy_ev_per_atom": {"mean": 0.045, "standard_error": 0.004, "cells": 6}, "reuss_lower_bound_on_youngs_modulus_gpa": 17.959, "neighbours": {"Ge": {"Ge": {"number": 0.03, "median_distance_angstrom": 2.461}, "Se": {"number": 2.379, "median_distance_angstrom": 2.391}, "Te": {"number": 1.545, "median_distance_angstrom": 2.628}}, "Se": {"Ge": {"number": 1.454, "median_distance_angstrom": 2.391}, "Te": {"number": 0.537, "median_distance_angstrom": 2.617}}, "Te": {"Ge": {"number": 0.239, "median_distance_angstrom": 2.628}, "Se": {"number": 0.136, "median_distance_angstrom": 2.617}, "Te": {"number": 1.798, "median_distance_angstrom": 2.826}}}, "spectrum": {"note": "Near and below the gap it includes the defect states that so fast a quench leaves.", "photon_energy_ev": [0.2, 0.7, 1.2, 1.7, 2.2, 2.7, 3.2, 3.7], "epsilon_2": [0.0, 5.362, 7.162, 13.41, 16.769, 16.84, 14.377, 10.414]}, "notes_on_the_results": {"remarks": ["Cell 1 gave no response to a field. The electrons didn't reach self-consistency.", "Cell 2 gave no response to a field. Its gap in r²SCAN is under 0.25 eV, which is too narrow for a finite field.", "Cell 3 gave no response to a field. Its gap in r²SCAN is under 0.25 eV, which is too narrow for a finite field.", "Cell 4 gave no response to a field. Its gap in r²SCAN is under 0.25 eV, which is too narrow for a finite field.", "HSE06's highest filled and lowest empty levels at Γ, which may be a defect's, lie 0.87, 0.53, 0.28, 0.32 eV apart in the cells. It puts the six levels on each side of the gap 0.32 eV further apart, on average, than r²SCAN does.", "The cells' own indices are 4.330, 4.182, 4.328, 4.382, and those cells' mean density is 5.358 g/cm³.", "These cells' mean spectrum absorbs at the index's wavelength (α is about 40,000 cm⁻¹), so that figure is the real part."]}, "run_times": ["melt and quench on a learned NEP in LAMMPS, and an anneal on PET-MAD-S 1.6, 6 runs (100 atoms): 720 to 856 s each on 4 vCPUs (AMD EPYC).", "r²SCAN+rVV10 relaxation in VASP, 6 runs (100 atoms): 771 to 2,138 s each on 16 vCPUs (AMD EPYC, Intel Xeon).", "a step, with no result, 4 runs: 117 to 9,683 s each on 16 vCPUs (AMD EPYC, Intel Xeon).", "r²SCAN+rVV10 elastic constants in VASP, 6 runs (100 atoms): 1,116 to 2,487 s each on 16 vCPUs (AMD EPYC, Intel Xeon).", "HSE06 levels in VASP, 4 runs (100 atoms): 182 to 342 s each on 16 vCPUs (AMD EPYC, Intel Xeon).", "r²SCAN optical spectrum in VASP, 4 runs (100 atoms): 565 to 1,381 s each on 16 vCPUs (AMD EPYC, Intel Xeon)."]}